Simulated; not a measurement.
{"formula": "BaP10", "space_group": "Cmc2_1", "property": "self-trapping of a carrier as a small polaron", "of": {"carrier": "electron"}, "method": {"name": "r²SCAN supercell at one k-point, searched from several distortions in PBEsol, with the carrier's self-interaction avoided by taking its energy from an orbital of the distorted, neutral cell and its forces from a run with a twentieth of it", "program": "VASP 6.6.1, with our DFT code for the permittivities", "known_error": "In 34 cases in oxides and halides, of which only three were free holes, it agreed with measurement on whether a carrier traps itself."}, "notes": ["A starting distortion around a single atom was calculated for Ba, and for no other element.", "Only a few of the crystal's bonds and sites were distorted, so a trap elsewhere isn't ruled out.", "The remaining notes are on the crystal's structure and ground state.", "The gap in r²SCAN is typically 20 to 30% too narrow, by our tests."], "structure": {"cell": {"a": 6.485, "b": 12.864, "c": 12.119}, "sites": [["Ba", "4a", 0, 0.1868, 0], ["P", "4a", 0, 0.0682, 0.4482], ["P", "4a", 0, 0.0907, 0.726], ["P", "4a", 0, 0.1879, 0.5779], ["P", "4a", 0, 0.3901, 0.4005], ["P", "4a", 0, 0.4087, 0.2234], ["P", "4a", 0, 0.4471, 0.9404], ["P", "8b", 0.2453, 0.3746, 0.8409], ["P", "8b", 0.2496, 0.0228, 0.1906]], "relaxed_in": "r²SCAN", "starting_structure": "a calculated one from the Materials Project"}, "values": {"trapping_energy_eV": 0.0}, "ground_state": {"method": "r²SCAN", "program": "our DFT code", "energy_above_hull_meV_per_atom": 0, "magnetic_order": "none"}, "notes_on_the_results": {"notes": ["The supercell has 66 atoms, and its images lie 11.7 Å apart. In that cell, at one mean-value k-point, away from Γ, VASP relaxed three starting distortions with PBEsol, in which none bound the electron, and then the likeliest of them with r²SCAN. In r²SCAN, at that k-point, the undistorted cell's lowest empty orbital is 95% on P and 5% on Ba, counting only what lies within spheres about the atoms, which would miss much of it if it is s-like.", "No self-trapped electron was found. From the likeliest starting structure it spread too far to count as localised in both functionals, even when the forces that it exerts on the atoms were artificially increased. So the trapping energy is given as 0. A large polaron, wider than the cell, isn't ruled out."]}, "run_times": {"this_property": ["Our DFT code, r²SCAN single point (22 atoms, 24 k-points): 17 s on 4 vCPUs (Intel Xeon 6975P-C).", "Our DFT code, r²SCAN DFPT Γ-point phonons, permittivity and Born charges with their ground state (22 atoms, 48 k-points, further k-points of its own for the field's response): 2.4 min on 16 vCPUs (AMD EPYC)."]}}